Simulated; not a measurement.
{"formula": "Sr2Ir4ZnGa3", "space_group": "P-4m2", "property": "relaxed structure and formation energy", "method": {"name": "r²SCAN", "program": "our DFT code", "known_error": "On alloys and other crystals with few anions or none in our tests, it missed measured formation enthalpies by 0.05 eV per atom and volumes by 1.5% on average. Its competing phases and elements may have used any of our builds. Put on one zero, their energies agreed within 0.13 meV per atom in nine of ten, but about one magnetic run in fifty ended in another state."}, "notes": ["A learned potential took the relaxation's first steps, and DFT finished it. No distortion of lower symmetry was looked for, except any that an order of spins or orbitals brings, so the crystal may be unstable against one.", "The values with spin–orbit coupling rest on a further run, with no atom moved. All the others leave it out. In our tests on six compounds, our DFT code and VASP differed by 0.01 eV per atom on average in the coupling's effect on the formation energy.", "The hull is built from a list of measured and predicted phases of these elements, in the same method. Most of those were relaxed by a learned potential and then loosely by DFT, which in a few left the potential's cell as it was.", "In our tests the cohesive energies of 22 transition metals missed by 0.4 eV per atom on average, and a compound carries its elements' errors in proportion.", "The states at the Fermi level are averaged over about 0.1 eV.", "A label such as Ir1 counts that element's sites, in the structure's order.", "The formation energy is relative to fcc Sr (ferromagnetic in r²SCAN, unlike the real metal; the moments lower that metal by about 8 meV per Sr atom), fcc Ir, hcp Zn and α-Ga.", "Our list of phases has no other structure of this formula, so none was compared."], "values": {"formation_energy_eV_per_atom": -0.556, "energy_above_hull_meV_per_atom": 45, "cohesive_energy_eV_per_atom": 4.76, "band_gap_eV": 0.0, "states_at_fermi_level_per_eV_per_atom": 0.34, "unenhanced_sommerfeld_coefficient_mJ_per_K2_per_mol_of_atoms": 0.79, "density_g_per_cm3": 10.7, "volume_Å3_per_atom": 18.91, "magnetic_order": "none", "formation_energy_with_spin_orbit_eV_per_atom": -0.534, "band_gap_with_spin_orbit_eV": 0.0, "states_at_fermi_level_with_spin_orbit_per_eV_per_atom": 0.36, "dimensions_of_bonding": 3, "is_polar": false, "nearest_neighbours_Å": {"Ir–Ga": 2.5, "Ir–Zn": 2.52, "Sr–Ga": 3.28}, "neighbours": {"Sr": "6 Ga (4 at 3.28 and 2 at 3.37 Å), 8 Ir (4 at 3.30 and 4 at 3.31 Å) and 2 Zn at 3.37 Å", "Ir1 and Ir2": "4 Ga at 2.50 Å, 4 Ir at 3.04 Å and 4 Sr at 3.31 Å [distorted cuboctahedron]", "Ir3": "3 Ga at 2.52 Å, 2 Zn at 2.52 Å and 4 Sr at 3.30 Å", "Zn": "4 Ir at 2.52 Å, 4 Ga at 3.04 Å and 4 Sr at 3.37 Å", "Ga1": "4 Ir at 2.52 Å, 4 Zn at 3.04 Å and 4 Sr at 3.37 Å", "Ga2": "5 Ir (4 at 2.50 and 1 at 2.52 Å) and 4 Sr at 3.28 Å"}, "shortest_distances_of_other_pairs_Å": {"Ga–Ga": 3.98}, "lowest_mixture_of_other_formulas": [{"formula": "SrIr2Ga2", "space_group": "Fddd", "share_of_atoms": 0.75, "formation_energy_eV_per_atom": -0.674, "structure_is_by_analogy": true}, {"formula": "SrIr2Zn3", "space_group": "P6/mmm", "share_of_atoms": 0.2, "formation_energy_eV_per_atom": -0.383, "structure_is_by_analogy": true}, {"formula": "SrIr2", "space_group": "P4_132", "share_of_atoms": 0.05, "formation_energy_eV_per_atom": -0.379, "structure_is_from": "our own calculations"}], "energy_above_that_mixture_meV_per_atom": 45}, "structure": {"cell": {"a": 4.298, "c": 10.235}, "sites": [["Sr", "2g", 0, 0.5, 0.2458], ["Ir", "1a", 0, 0, 0], ["Ir", "1b", 0.5, 0.5, 0], ["Ir", "2g", 0, 0.5, 0.6287], ["Zn", "1c", 0.5, 0.5, 0.5], ["Ga", "1d", 0, 0, 0.5], ["Ga", "2g", 0, 0.5, 0.8748]], "relaxed_in": "r²SCAN", "before_relaxation": {"source": "a calculated one from the Alexandria database", "space_group": "P-4m2", "cell": {"a": 4.343, "c": 10.318}, "sites": [["Sr", "2g", 0, 0.5, 0.245], ["Ir", "1a", 0, 0, 0], ["Ir", "1b", 0.5, 0.5, 0], ["Ir", "2g", 0, 0.5, 0.6293], ["Zn", "1c", 0.5, 0.5, 0.5], ["Ga", "1d", 0, 0, 0.5], ["Ga", "2g", 0, 0.5, 0.8748]]}}, "notes_on_the_results": {"notes": ["No lower state came from starting with parallel spins."]}, "run_times": {"relaxation_and_ground_state": ["The learned potential PET-MAD, first guess at the structure, which DFT may not use (10 atoms): 13 s on 4 vCPUs (AMD EPYC).", "Our DFT code, r²SCAN single point, 5 runs (10 atoms): from 11 s (192 k-points, light settings) to 24 s (486 k-points) on 4 vCPUs (AMD EPYC), summing to 94 s.", "Our DFT code, r²SCAN relaxation (10 atoms, 196 k-points, 5 steps): 25 s on 4 vCPUs (AMD EPYC).", "Our DFT code, r²SCAN single point with band energies (10 atoms, 256 k-points, bands at 126 k-points): 16 s on 16 vCPUs (AMD EPYC).", "Our DFT code, r²SCAN single point with density of states (10 atoms, 147 k-points, 1,176-point k-mesh for the density of states): 29 s on 4 vCPUs (AMD EPYC).", "Our DFT code, r²SCAN+SOC single point with density of states (10 atoms, 147 k-points, 1,176-point k-mesh for the density of states): 40 s on 16 vCPUs (AMD EPYC).", "Together these used 26 vCPU-minutes."]}}